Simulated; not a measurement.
{"formula": "SrMgPdSi2", "space_group": "I-4m2", "property": "relaxed structure and formation energy", "method": {"name": "r²SCAN", "program": "dft", "known_error": "On alloys and other crystals with few anions or none in our tests, it missed measured formation enthalpies by 0.05 eV per atom and volumes by 1.5% on average. Its competing phases and elements may have used any of our builds. Put on one zero, their energies agreed within 0.13 meV per atom in nine of ten, but about one magnetic run in fifty ended in another state."}, "notes": ["A learned potential took the relaxation's first steps, and DFT finished it. No distortion of lower symmetry was looked for, except any that an order of spins or orbitals brings, so the crystal may be unstable against one.", "The hull is built from a list of measured and predicted phases of these elements, in the same method. Most of those were relaxed by a learned potential and then loosely by DFT, which in a few left the potential's cell as it was.", "In our tests the cohesive energies of 22 transition metals missed by 0.4 eV per atom on average, and a compound carries its elements' errors in proportion.", "The states at the Fermi level are averaged over about 0.1 eV.", "Our list of phases has no other structure of this formula, so none was compared."], "values": {"formation_energy_eV_per_atom": -0.579, "energy_above_hull_meV_per_atom": 36, "cohesive_energy_eV_per_atom": 3.97, "band_gap_eV": 0.0, "states_at_fermi_level_per_eV_per_atom": 0.3, "unenhanced_sommerfeld_coefficient_mJ_per_K2_per_mol_of_atoms": 0.7, "density_g_per_cm3": 4.61, "volume_Å3_per_atom": 19.77, "magnetic_order": "none", "dimensions_of_bonding": 3, "is_polar": false, "nearest_neighbours_Å": {"Si–Si": 2.38, "Mg–Si": 2.62, "Pd–Si": 2.62, "Sr–Si": 3.24}, "neighbours": {"Sr": "8 Si at 3.24 Å, 4 Mg at 3.45 Å and 4 Pd at 3.45 Å", "Mg": "4 Si at 2.62 Å, 4 Pd at 3.02 Å and 4 Sr at 3.45 Å", "Pd": "4 Si at 2.62 Å, 4 Mg at 3.02 Å and 4 Sr at 3.45 Å", "Si": "1 Si at 2.38 Å, 2 Mg at 2.62 Å, 2 Pd at 2.62 Å and 4 Sr at 3.24 Å"}, "lowest_mixture_of_other_formulas": [{"formula": "Sr2PdSi3", "space_group": "Fmmm", "share_of_atoms": 0.527, "formation_energy_eV_per_atom": -0.701, "structure_is_from": "Alexandria"}, {"formula": "Mg4Pd4Si3", "space_group": "C2/c", "share_of_atoms": 0.268, "formation_energy_eV_per_atom": -0.617, "structure_is_by_analogy": true}, {"formula": "Sr5Mg18Si13", "space_group": "P-62m", "share_of_atoms": 0.176, "formation_energy_eV_per_atom": -0.333, "structure_is_by_analogy": true}, {"formula": "MgPd", "space_group": "Pm-3m", "share_of_atoms": 0.029, "formation_energy_eV_per_atom": -0.717, "structure_is_from": "the Materials Project"}], "energy_above_that_mixture_meV_per_atom": 36}, "structure": {"cell": {"a": 4.267, "c": 10.861}, "sites": [["Sr", "2a", 0, 0, 0], ["Mg", "2c", 0, 0.5, 0.25], ["Pd", "2d", 0, 0.5, 0.75], ["Si", "4e", 0, 0, 0.3906]], "relaxed_in": "r²SCAN", "before_relaxation": {"source": "a calculated one from the Open Quantum Materials Database", "space_group": "I-4m2", "cell": {"a": 4.271, "c": 10.875}, "sites": [["Sr", "2a", 0, 0, 0], ["Mg", "2c", 0, 0.5, 0.25], ["Pd", "2d", 0, 0.5, 0.75], ["Si", "4e", 0, 0, 0.3904]]}}, "notes_on_the_results": {"notes": ["The formation energy is relative to fcc Sr (ferromagnetic in r²SCAN, unlike the real metal; the moments lower that metal by about 8 meV per Sr atom), hcp Mg, fcc Pd (ferromagnetic in r²SCAN, unlike the real metal; the moments lower that metal by about 10 meV per Pd atom) and diamond Si.", "No lower state came from starting with parallel or opposed spins."]}, "run_times": {"relaxation_and_ground_state": ["The learned potential PET-MAD, first guess at the structure, which DFT may not use (5 atoms): 11 s on 4 vCPUs (AMD EPYC).", "r²SCAN single point, 9 runs: from 7 s (5 atoms, 400 k-points, light settings) to 15 s (10 atoms, 196 k-points, spin-polarised, light settings) on 4 vCPUs (AMD EPYC), summing to 94 s.", "r²SCAN single point (10 atoms, 256 k-points, spin-polarised, light settings): 10 s on 16 vCPUs (AMD EPYC).", "r²SCAN relaxation (5 atoms, 400 k-points, 5 steps): 12 s on 4 vCPUs (AMD EPYC).", "r²SCAN single point with band energies (5 atoms, 512 k-points, bands at 199 k-points): 17 s on 4 vCPUs (AMD EPYC).", "Together these used 12 vCPU-minutes."]}}